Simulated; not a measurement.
{"formula": "Ca(SCN)2", "space_group": "C2/c", "property": "point defect", "of": {"defect": "Cl on S's site"}, "method": {"name": "r²SCAN supercell at one k-point, searched from several starting structures in PBEsol, corrected for its size, and set against HSE06's band edges", "program": "VASP 6.6.1, with our DFT code for the band edges and the permittivity, and pydefect 0.10.1 for the correction"}, "notes": ["Charges from +1 to −1 were calculated, in a supercell of 56 atoms whose images lie 10.1 Å apart. There, at one mean-value k-point, away from Γ, VASP relaxed twelve defect structures with PBEsol, and then, with r²SCAN, the best at each charge that the defect held. A relaxation stops, often at its first step in the second functional, once it is predicted to gain under 4 meV more in the first or 8 meV in the second, and that gain is counted. One that runs out of steps may have up to 50 meV left. The size correction (after Kumagai and Oba) uses a static permittivity of 5.7 to 8.6 by axis.", "The remaining notes are on the crystal's structure and ground state.", "The gap in r²SCAN is typically 20 to 30% too narrow, by our tests."], "caution": "Some of these results are doubtful; see the notes after them.", "values": {"host_band_gap_eV": 4.6, "stable_charges": [1, -1], "transition_levels": [{"charges": "+1/-1", "above_valence_band_eV": 1.49, "below_conduction_band_eV": 3.11}], "formation_energy_with_fermi_level_at_valence_band_top_eV": {"+1": 1.14, "-1": 4.12}, "formation_energy_with_fermi_level_in_mid_gap_eV": 1.82, "growth_for_these_energies": {"chemical_potentials_from_elements_at_0_K_eV": {"Cl": -1.65, "S": 0.0}, "in_equilibrium_with": ["the phases into which the crystal would decompose, in its place", "elemental S", "solid CaS from the Materials Project", "solid CaCl₂ from the Materials Project"]}}, "structure": {"cell": {"a": 9.754, "b": 6.404, "c": 7.761, "beta": 90.29}, "sites": [["Ca", "4e", 0, 0.0883, 0.25], ["C", "8f", 0.1162, 0.3599, 0.8979], ["N", "8f", 0.0566, 0.2128, 0.95], ["S", "8f", 0.2006, 0.4426, 0.3233]], "relaxed_in": "r²SCAN", "starting_structure": "a measured one from the Crystallography Open Database"}, "ground_state": {"method": "r²SCAN", "program": "our DFT code", "energy_above_hull_meV_per_atom": 193, "magnetic_order": "none"}, "notes_on_the_results": {"notes": ["Aligned by the mean electrostatic potential, HSE06's valence-band top lies 0.38 eV below r²SCAN's, and its conduction-band bottom 0.37 eV above r²SCAN's, whose gap is 3.84 eV with the supercell's settings. Unless it is said below, a deep level stays put while those edges move, so its depth changes by that edge's shift.", "The level (+1/−1) takes more than one electron at once (negative U), and there the charge 0 lies 0.32 eV higher with its hole self-trapped (and its self-interaction taken out).", "At a charge of +1, it has 1 C at 1.60 Å, where S had 1 C at 1.62 Å, and lies 0.3 Å off the site. At a charge of −1, it has 2 Ca at 2.69 Å, 2 C at 3.06 to 3.16 Å and 2 N at 3.14 to 3.26 Å, where S had 2 C at 1.62 to 3.15 Å and 2 N at 2.80 to 3.34 Å, and lies 0.3 Å off the site, and one C atom has moved 1.3 Å away from the defect's site.", "By these energies the crystal can't form from N₂ at 1000 K and 1 bar (−1.03 eV for N), so, of the growths that its competing phases allow, the one that needs the least of that gas is taken, whether or not it is the best. These energies put the crystal 188 meV per atom above its competing phases of other formulas, so it is taken as level with them, which narrows the chemical potentials' range or fixes them.", "The following capture's numbers are only for information, and aren't settled, since one of its two states is never stable. At a charge of 0 the defect can capture an electron from the conduction-band bottom, which frees 3.43 eV. The atoms then move, by 5.9 amu^½ Å in mass-weighted distance, and give 1.29 eV to phonons, so the emission peaks at 2.14 eV. Of that relaxation, 0.33 eV is the correction for the cell's size, mostly for the ions' polarisation beyond it. The motion and its forces are only those within the cell. By the forces that set off that motion, the phonons' mean energy is 41 meV, and so the Huang–Rhys factor is 32. That makes the band 0.54 eV wide at half its height in the cold, and 0.67 eV at 300 K. The two states' parabolas cross 0.89 eV up, which is the classical barrier to capture without light. Any error in HSE06's gap passes into these energies. This capture is at the level (0/−1), 1.17 eV above the valence-band top and 3.43 eV below the conduction-band bottom. That isn't among the levels above, since the state at a charge of 0 misses being stable by 0.32 eV where it comes nearest. In that state the hole traps itself. 59% of its orbital is on one Cl, with 28% on one S nearby. The Cl's 2 bonds to Ca, of 2.69 Å, lengthen by between 0.15 and 0.51 Å. The Cl moves 0.43 Å relative to those neighbours. Of the atoms that hold it, one Cl and one S close from 3.46 to 2.82 Å.", "With the Fermi level at the valence-band top, the formation energy is 2.95 eV at a charge of 0. By these runs that charge is never stable.", "With the Fermi level less than 0.48 eV below the conduction-band bottom its energy is below zero, so it would form until it had pushed the Fermi level back. No growth is in equilibrium with so unstable a crystal. Its own atoms' chemical potentials are on average 0.19 eV higher than those that are used, and one element's may be many times that, which would shift the formation energies, but not the levels.", "Only the nearest neighbours are listed, so longer bonds may be left out. HSE06 often makes so wide a gap too narrow, by a few tenths of an eV or, in the widest, by over 2 eV, so levels may lie further from one edge or both than is given, and one just inside the true gap may be missed. The edges' error also passes into the formation energies of charged states, and of those with a shallow or localised carrier."], "on_the_method": {"known_error": "Twenty donors' levels were 0.15 eV from measured ones on average, but the seven deeper than 0.1 eV were 0.4 off and the worst 1.4; formation energies were 0.5 eV off for Schottky and Frenkel pairs, nearly all in halides, and a like calculation of neutral oxygen vacancies was 0.8 eV off."}}, "run_times": {"this_property": ["Our DFT code, r²SCAN single point (14 atoms, 48 k-points): 9 s on 4 vCPUs (Intel Xeon Platinum 8488C).", "Our DFT code, HSE06 single point with band energies (14 atoms, 24 k-points, bands at 7 k-points): 73 s on 16 vCPUs (AMD EPYC).", "Our DFT code, r²SCAN single point with band energies (14 atoms, 75 k-points, bands at 4 k-points): 12 s on 4 vCPUs (AMD EPYC).", "Our DFT code, r²SCAN DFPT Γ-point phonons, permittivity and Born charges with their ground state (14 atoms, 48 k-points, further k-points of its own for the field's response): 26 s on 16 vCPUs (AMD EPYC).", "pydefect, finite-size charge corrections, 18 runs: 2 to 4 s each on 4 vCPUs, summing to 56 s.", "Its runs, timed or not, include those on the perfect crystal, and any on an element, but not those behind its hull of competing phases."]}}